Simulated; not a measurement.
{"series": "Al through openings in monolayer 1H-MoS₂", "what_changes": "the opening", "about": "These values are gathered from the members' own records, and the series may have further members that aren't given here. A pair of members is compared in the methods that have both. The methods disagree on it if two put it in opposite orders, each by more than any stated margin, and it's otherwise too close to tell if one is within that margin. Signs are counted likewise. A percentage is null where the mean size is within the margin. Agreement between methods doesn't show that they're right.", "quantities": [{"quantity": "the barrier for one neutral atom to pass through, from where it lands on the upper face (0 where it falls into the opening; a low one can hide a deep trap, as it leaves out the energy to get away), in eV", "methods_and_checks": ["Plane-wave PAW DFT in our DFT code, on a neutral, free-standing sheet. r²SCAN+rVV10 (in TaS₂ and NbS₂, rev-vdW-DF2) relaxed the minima and paths, which the learned potential PET-MAD-S 1.6 proposed, and the other functionals are single points at its structures. The barriers are unchecked, as we found no measured one for a metal's passage through a known opening. Against related measurements, mostly on supported sheets or bulk crystals, r²SCAN+rVV10 missed two of our marks. Taking a top under the free atom's energy plus 0.3 eV as passable, it gave 4 of 5 reported outcomes (3 of them inferred with DFT's help), but not the only one that was blocked, Au at bilayer silica. For K on graphene it gave a binding 46% (0.46 eV) stronger, and a height just over 7% lower, than those on graphite, against marks of 25% and 7%. It met our marks on 6 bond lengths in graphene's holes (1.2% off on average; 4 are EXAFS fits of N-doped carbon powders) and on adatoms' sites and magnetism (5 of 6 right, but not Co's site). The search can miss a lower path or minimum. A second one, with other random starts and twice the effort, moved 5 of 58 random cases' barriers by over 0.1 eV: one down by 0.4 eV (53%), and four up by 8 to 14%. Another learned potential led DFT to a barrier over 0.1 eV lower in 2 of 27 (by 4 to 5%), and to such a deeper minimum in 1 of 28 (by 7% of its binding). Cells about twice as large moved 10 barriers by 0.05 eV on average (1.5% of their mean, but 45% of the smallest), and their binding energies by up to 7%, though the cases that depend most on the k-mesh weren't among them. In 4 cases VASP, on the same structures, differed by up to 0.02 eV in the barrier (at most 8%) and up to 0.13 eV in the binding energy (29% of that one)."], "members": [{"member": "Nb in place of one Mo", "r²SCAN+rVV10": 4.96, "HSE06+rVV10": 4.72, "rev-vdW-DF2": 5.19, "RPBE": 5.21}, {"member": "O in place of both S atoms of one column", "r²SCAN+rVV10": 3.61, "HSE06+rVV10": 3.38, "rev-vdW-DF2": 3.93, "RPBE": 3.76}, {"member": "O in place of one S of the upper face", "r²SCAN+rVV10": 4.03, "HSE06+rVV10": 3.9, "rev-vdW-DF2": 4.34, "RPBE": 4.07}, {"member": "Re in place of one Mo", "r²SCAN+rVV10": 2.67, "HSE06+rVV10": 2.53, "rev-vdW-DF2": 2.95, "RPBE": 2.96}, {"member": "a 21.8° tilt boundary of pentagons and heptagons, with Mo–Mo bonds", "note": "From above the atom can stop at a height of 2.0 Å, but a way that never rises more than 0.1 eV above that leads on to a minimum that is 0.46 eV lower, in r²SCAN+rVV10 on the coarser k-mesh, if the spin changes freely. So that minimum is taken as the landing. In r²SCAN+rVV10 the opening holds the atom 2.4 eV more tightly than the perfect sheet does, so getting away costs more than passing.", "r²SCAN+rVV10": 0.37, "HSE06+rVV10": 0.23, "rev-vdW-DF2": 0.35, "RPBE": 0.42}, {"member": "a 21.8° tilt boundary of pentagons and heptagons, with S–S bonds", "note": "A trap lies on the path, out of which the atom has to climb about 1.7 eV in r²SCAN+rVV10, more than the barrier from above. The highest hop stays outside the sheet, on one face, so the crossing itself is easier than the barrier. In r²SCAN+rVV10 the opening holds the atom 2.6 eV more tightly than the perfect sheet does, so getting away costs more than passing.", "r²SCAN+rVV10": 0.29, "HSE06+rVV10": 0.29, "rev-vdW-DF2": 0.26, "RPBE": 0.3}, {"member": "no defect", "r²SCAN+rVV10": 3.46, "HSE06+rVV10": 3.06, "rev-vdW-DF2": 3.8, "RPBE": 3.8}, {"member": "one Mo vacancy", "note": "From above the atom relaxes as far as it does from below, so no barrier was found on the way in. What holds it back is the depth of its minimum. In r²SCAN+rVV10 the opening holds the atom 6.5 eV more tightly than the perfect sheet does, so getting away costs more than passing.", "r²SCAN+rVV10": 0.0}, {"member": "one S vacancy in the upper face", "note": "In r²SCAN+rVV10 the cell's moment is 3 μB at the upper landing and 1 at the top, so the barrier assumes that the spin changes freely on the way.", "r²SCAN+rVV10": 4.17, "HSE06+rVV10": 4.04, "rev-vdW-DF2": 4.17, "RPBE": 4.21}, {"member": "two S vacancies, one in each face and as close as they can be", "note": "In r²SCAN+rVV10 the cell's moment is 3 μB at the upper landing and 1 at the top, so the barrier assumes that the spin changes freely on the way.", "r²SCAN+rVV10": 2.5, "HSE06+rVV10": 2.36, "rev-vdW-DF2": 2.39, "RPBE": 2.49}, {"member": "two neighbouring S vacancies in the upper face", "r²SCAN+rVV10": 2.78, "HSE06+rVV10": 2.65, "rev-vdW-DF2": 2.88, "RPBE": 2.85}, {"member": "a vacancy of one Mo and three of its S neighbours (cut from the upper face)", "note": "From below the atom can stop at a height of -1.1 Å, but a way that never rises more than 0.1 eV above that leads on to a minimum that is 0.28 eV lower, in r²SCAN+rVV10 on the coarser k-mesh. So that minimum is taken as the landing. In r²SCAN+rVV10 the opening holds the atom 3.1 eV more tightly than the perfect sheet does, so getting away costs more than passing.", "r²SCAN+rVV10": 0.27, "HSE06+rVV10": 0.35, "rev-vdW-DF2": 0.22, "RPBE": 0.2}, {"member": "two neighbouring empty S columns", "note": "From above the atom can stop at a height of 2.8 Å, but a way that never rises more than 0.1 eV above that leads on to a minimum that is 0.46 eV lower, in r²SCAN+rVV10 on the coarser k-mesh. So that minimum is taken as the landing. In r²SCAN+rVV10 the opening holds the atom 1.7 eV more tightly than the perfect sheet does, so getting away costs more than passing.", "r²SCAN+rVV10": 1.24, "HSE06+rVV10": 1.11, "rev-vdW-DF2": 1.28, "RPBE": 1.35}, {"member": "three empty S columns about one ring", "note": "In r²SCAN+rVV10 the opening holds the atom 2.6 eV more tightly than the perfect sheet does, so getting away costs more than passing.", "r²SCAN+rVV10": 1.13, "HSE06+rVV10": 1.01, "rev-vdW-DF2": 1.2, "RPBE": 1.27}, {"member": "a vacancy of one Mo and all its six S neighbours", "note": "From above the atom relaxes as far as it does from below, so no barrier was found on the way in. What holds it back is the depth of its minimum. In r²SCAN+rVV10 the opening holds the atom 5.3 eV more tightly than the perfect sheet does, so getting away costs more than passing. ", "r²SCAN+rVV10": 0.0}], "agreement": {"margin": 0.1, "all methods": {"on_each_member's_sign": {"agree": 13, "disagree": 0}, "on_each_pair's_order": {"agree": 71, "disagree": 3, "too_close_to_tell": 4}}, "HSE06+rVV10 against r²SCAN+rVV10": {"on_each_member's_sign": {"agree": 13, "disagree": 0}, "on_each_pair's_order": {"agree": 74, "disagree": 0, "too_close_to_tell": 4}, "mean_difference": -0.142, "mean_absolute_difference_as_percent_of_the_mean_size": 6.4, "mean_absolute_difference_in_changes_between_members_as_percent_of_their_mean_size": 6.2}, "rev-vdW-DF2 against r²SCAN+rVV10": {"on_each_member's_sign": {"agree": 13, "disagree": 0}, "on_each_pair's_order": {"agree": 72, "disagree": 1, "too_close_to_tell": 5}, "mean_difference": 0.114, "mean_absolute_difference_as_percent_of_the_mean_size": 6.0, "mean_absolute_difference_in_changes_between_members_as_percent_of_their_mean_size": 9.9}, "RPBE against r²SCAN+rVV10": {"on_each_member's_sign": {"agree": 13, "disagree": 0}, "on_each_pair's_order": {"agree": 72, "disagree": 1, "too_close_to_tell": 5}, "mean_difference": 0.108, "mean_absolute_difference_as_percent_of_the_mean_size": 5.0, "mean_absolute_difference_in_changes_between_members_as_percent_of_their_mean_size": 7.4}}}, {"quantity": "the atom's binding energy in the deepest minimum that was found at the opening with the sheet's atoms in their places, from the free atom (positive where it binds), in eV", "methods_and_checks": ["Plane-wave PAW DFT in our DFT code, on a neutral, free-standing sheet. r²SCAN+rVV10 (in TaS₂ and NbS₂, rev-vdW-DF2) relaxed the minima and paths, which the learned potential PET-MAD-S 1.6 proposed, and the other functionals are single points at its structures. The barriers are unchecked, as we found no measured one for a metal's passage through a known opening. Against related measurements, mostly on supported sheets or bulk crystals, r²SCAN+rVV10 missed two of our marks. Taking a top under the free atom's energy plus 0.3 eV as passable, it gave 4 of 5 reported outcomes (3 of them inferred with DFT's help), but not the only one that was blocked, Au at bilayer silica. For K on graphene it gave a binding 46% (0.46 eV) stronger, and a height just over 7% lower, than those on graphite, against marks of 25% and 7%. It met our marks on 6 bond lengths in graphene's holes (1.2% off on average; 4 are EXAFS fits of N-doped carbon powders) and on adatoms' sites and magnetism (5 of 6 right, but not Co's site). The search can miss a lower path or minimum. A second one, with other random starts and twice the effort, moved 5 of 58 random cases' barriers by over 0.1 eV: one down by 0.4 eV (53%), and four up by 8 to 14%. Another learned potential led DFT to a barrier over 0.1 eV lower in 2 of 27 (by 4 to 5%), and to such a deeper minimum in 1 of 28 (by 7% of its binding). Cells about twice as large moved 10 barriers by 0.05 eV on average (1.5% of their mean, but 45% of the smallest), and their binding energies by up to 7%, though the cases that depend most on the k-mesh weren't among them. In 4 cases VASP, on the same structures, differed by up to 0.02 eV in the barrier (at most 8%) and up to 0.13 eV in the binding energy (29% of that one)."], "members": [{"member": "Nb in place of one Mo", "r²SCAN+rVV10": 3.51, "HSE06+rVV10": 3.72, "rev-vdW-DF2": 3.45, "RPBE": 3.0}, {"member": "O in place of both S atoms of one column", "r²SCAN+rVV10": 2.32, "HSE06+rVV10": 2.45, "rev-vdW-DF2": 2.19, "RPBE": 1.55}, {"member": "O in place of one S of the upper face", "r²SCAN+rVV10": 2.34, "HSE06+rVV10": 2.47, "rev-vdW-DF2": 2.21, "RPBE": 1.55}, {"member": "Re in place of one Mo", "r²SCAN+rVV10": 1.85, "HSE06+rVV10": 2.02, "rev-vdW-DF2": 1.85, "RPBE": 1.36}, {"member": "a 21.8° tilt boundary of pentagons and heptagons, with Mo–Mo bonds", "r²SCAN+rVV10": 3.98, "HSE06+rVV10": 4.4, "rev-vdW-DF2": 3.5, "RPBE": 3.04}, {"member": "a 21.8° tilt boundary of pentagons and heptagons, with S–S bonds", "r²SCAN+rVV10": 4.17, "HSE06+rVV10": 4.44, "rev-vdW-DF2": 3.8, "RPBE": 3.22}, {"member": "no defect", "r²SCAN+rVV10": 1.57, "HSE06+rVV10": 1.68, "rev-vdW-DF2": 1.5, "RPBE": 0.99}, {"member": "one Mo vacancy", "r²SCAN+rVV10": 8.08, "HSE06+rVV10": 8.74, "rev-vdW-DF2": 7.2, "RPBE": 6.81}, {"member": "one S vacancy in the upper face", "r²SCAN+rVV10": 2.97, "HSE06+rVV10": 3.28, "rev-vdW-DF2": 2.57, "RPBE": 2.1}, {"member": "two S vacancies, one in each face and as close as they can be", "r²SCAN+rVV10": 2.6, "HSE06+rVV10": 2.92, "rev-vdW-DF2": 2.22, "RPBE": 1.76}, {"member": "two neighbouring S vacancies in the upper face", "r²SCAN+rVV10": 2.95, "HSE06+rVV10": 3.16, "rev-vdW-DF2": 2.68, "RPBE": 2.16}, {"member": "a vacancy of one Mo and three of its S neighbours (cut from the upper face)", "r²SCAN+rVV10": 4.72, "HSE06+rVV10": 4.82, "rev-vdW-DF2": 4.28, "RPBE": 3.94}, {"member": "two neighbouring empty S columns", "r²SCAN+rVV10": 3.3, "HSE06+rVV10": 3.71, "rev-vdW-DF2": 2.93, "RPBE": 2.39}, {"member": "three empty S columns about one ring", "r²SCAN+rVV10": 4.14, "HSE06+rVV10": 4.31, "rev-vdW-DF2": 3.99, "RPBE": 3.39}, {"member": "a vacancy of one Mo and all its six S neighbours", "r²SCAN+rVV10": 6.89, "HSE06+rVV10": 6.98, "rev-vdW-DF2": 6.65, "RPBE": 6.2}], "agreement": {"margin": 0.1, "all methods": {"on_each_member's_sign": {"agree": 15, "disagree": 0}, "on_each_pair's_order": {"agree": 96, "disagree": 2, "too_close_to_tell": 7}}, "HSE06+rVV10 against r²SCAN+rVV10": {"on_each_member's_sign": {"agree": 15, "disagree": 0}, "on_each_pair's_order": {"agree": 99, "disagree": 0, "too_close_to_tell": 6}, "mean_difference": 0.247, "mean_absolute_difference_as_percent_of_the_mean_size": 6.7, "mean_absolute_difference_in_changes_between_members_as_percent_of_their_mean_size": 8.7}, "rev-vdW-DF2 against r²SCAN+rVV10": {"on_each_member's_sign": {"agree": 15, "disagree": 0}, "on_each_pair's_order": {"agree": 99, "disagree": 0, "too_close_to_tell": 6}, "mean_difference": -0.291, "mean_absolute_difference_as_percent_of_the_mean_size": 7.9, "mean_absolute_difference_in_changes_between_members_as_percent_of_their_mean_size": 12.6}, "RPBE against r²SCAN+rVV10": {"on_each_member's_sign": {"agree": 15, "disagree": 0}, "on_each_pair's_order": {"agree": 101, "disagree": 0, "too_close_to_tell": 4}, "mean_difference": -0.795, "mean_absolute_difference_as_percent_of_the_mean_size": 21.5, "mean_absolute_difference_in_changes_between_members_as_percent_of_their_mean_size": 11.0}}}]}